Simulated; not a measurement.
{"formula": "TaWB2", "space_group": "Pmc2_1", "property": "optical response and colour of a metal", "method": {"name": "r²SCAN", "program": "dft", "known_error": "In our tests on 21 metals, its reflectance near 633 nm missed the measured one by 4 percentage points in the median, but by 19 to 28 in copper, TiN and AuAl₂, and in an earlier test by 38 in VN."}, "notes": ["The spectrum is that of independent particles, without local fields or spin–orbit coupling. The free electrons' damping isn't calculated, but taken as 0.1 eV. The transitions between bands are smeared by 0.1 eV, and their lifetimes, which would smooth peaks and dips, are left out.", "A reflectance is a flat surface's at normal incidence, and the colour is that of its mirror reflection in daylight. They and ε are means over polarisations. The film is free-standing and has that mean ε, and the sunlight is AM1.5G. The sphere is far smaller than the wavelength, and a value for a range is a mean over photon energy.", "The lowest plasmon is taken as the first energy at which ε₁ rises through zero with an ε₂ under 2, or under 5 if that zero is sharp."], "caution": "The crystal's structure or ground state is in some doubt; see the notes after the results.", "values": {"unscreened_plasma_energy_of_free_electrons_eV": 5.79, "least_unscreened_plasma_energy_over_polarisations_eV": 5.42, "polarisation_of_plasmon_and_onset": "along b", "lowest_plasmon_eV": null, "interband_onset_eV": null, "reflectance_percent": {"450 nm": 48, "550 nm": 50, "633 nm": 55, "650 nm": 58}, "permittivity_at_633_nm": {"ε1": -3.2, "ε2": 16}, "interband_ε2": {"0.5 eV": 81, "0.75 eV": 68, "1 eV": 37, "1.25 eV": 26, "1.5 eV": 23, "2 eV": 15, "3 eV": 16, "5 eV": 12}, "plasmonic_quality_−ε1/ε2_at_633_nm": 0.2, "colour_CIELAB": {"L*": 76, "a*": 3, "b*": 3, "C*": 4}, "sunlight_absorbed_by_an_opaque_piece_percent": 37, "daylight_through_a_10_nm_film_percent": 28, "width_of_hyperbolic_range_eV": 0.0, "absorption_of_a_small_sphere_in_water_um2_per_um3": {"400 to 700 nm": 15, "700 to 1350 nm": 4.6}, "mean_interband_ε2_from_800_to_2500_nm": 44}, "structure": {"cell": {"a": 3.128, "b": 4.584, "c": 6.01}, "sites": [["Ta", "2a", 0, 0.1287, 0], ["W", "2b", 0.5, 0.3684, 0.3508], ["B", "2a", 0, 0.3578, 0.6402], ["B", "2b", 0.5, 0.1522, 0.7079]], "relaxed_in": "r²SCAN", "starting_structure": "a calculated one from the Alexandria database"}, "ground_state": {"method": "r²SCAN", "program": "dft", "energy_above_hull_meV_per_atom": 8, "magnetic_order": "none"}, "notes_on_the_results": {"notes": ["The free electrons' plasma energy is 5.79 eV (5.4 along a, 6.3 along b and 5.7 along c). The plasmon is given for light polarised along b, where the crystal conducts best. That polarisation's ε₁ first rises through zero at 2.40 eV, but with an ε₂ of 12 that is too damped to count as a plasmon. That polarisation has no plasmon up to 24 eV.", "For light polarised along b, the ε₂ of the transitions between bands is already over 1 at 0.3 eV, the lowest energy that is looked at, so no onset is given.", "At 633 nm, by axis, ε is −4.6 + 15i along a, −6.4 + 14i along b and 1.3 + 19i along c. Depending on the polarisation, it reflects 56% along a, 59% along b and 51% along c, a contrast of 8 points.", "The absorption of a small sphere of it in water has no strong, clear peak between 0.5 and 5 eV, but rises to 35 μm² per μm³ by 5 eV. The sphere's plasmon needs ε₁ near −3.5 and a small ε₂.", "From 6.23 eV to 8 eV, the highest that is looked at, ε₁ is negative for one polarisation and positive for another, and that is the widest of several such stretches. But to count as hyperbolic it has to be larger in size than ε₂ in both, and no such range is 0.05 eV wide. Within that stretch it comes nearest at 7.64 eV, where ε is −1.2 + 11i along a, 0.86 + 8.2i along b and −1.3 + 9.0i along c.", "The remaining notes are on the crystal's structure and ground state.", "The crystal lies 8 meV per atom above another structure of this formula, one built by analogy with a form of TaMoB₂, in space group Amm2."]}, "run_times": {"this_property": ["r²SCAN single point with independent-particle optics (8 atoms, 672 k-points, 336-point k-mesh for the optics, 86 bands, k·p interpolation between the k-points): 81 s on 4 vCPUs (AMD EPYC)."]}}